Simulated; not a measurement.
{"formula": "BaGe2O5", "space_group": "Cmce", "property": "self-trapping of a carrier as a small polaron", "of": {"carrier": "electron"}, "method": {"name": "r²SCAN supercell at one k-point, searched from several distortions in PBEsol, with the carrier's self-interaction avoided by taking its energy from an orbital of the distorted, neutral cell and its forces from a run with a twentieth of it, and corrected for the cell's size", "program": "VASP 6.6.1, with our DFT code for the permittivities, and pydefect 0.10.1 for the correction", "known_error": "In 34 cases in oxides and halides, of which only three were free holes, it agreed with measurement on whether a carrier traps itself."}, "notes": ["A starting distortion around a single atom was calculated for Ge, and for no other element.", "Only a few of the crystal's bonds and sites were distorted, so a trap elsewhere isn't ruled out.", "The remaining notes are on the crystal's structure and ground state.", "The measured crystal that matches it was made under high pressure, and may be only metastable at normal pressure.", "The gap in r²SCAN is typically 20 to 30% too narrow, by our tests."], "values": {"trapping_energy_eV": 0.0}, "structure": {"cell": {"a": 5.546, "b": 9.874, "c": 14.359}, "sites": [["Ba", "8f", 0, 0.1629, 0.0806], ["Ge", "8f", 0, -0.0041, 0.359], ["Ge", "8f", 0, 0.1721, 0.8176], ["O", "8e", 0.25, 0.2536, 0.25], ["O", "8f", 0, -0.0055, 0.2386], ["O", "8f", 0, 0.1676, 0.3989], ["O", "16g", 0.2437, 0.0903, 0.9063]], "relaxed_in": "r²SCAN", "starting_structure": "a measured one from the Crystallography Open Database"}, "ground_state": {"method": "r²SCAN", "program": "our DFT code", "energy_above_hull_meV_per_atom": 29, "magnetic_order": "none"}, "notes_on_the_results": {"notes": ["The supercell has 96 atoms, and its images lie 9.7 Å apart. In that cell, at one mean-value k-point, away from Γ, VASP relaxed three starting distortions with PBEsol, in which none bound the electron, and then the likeliest that hadn't stayed localised with r²SCAN. In r²SCAN, at that k-point, the undistorted cell's lowest empty orbital is 52% on Ge and 47% on O, counting only what lies within spheres about the atoms, which would miss much of it if it is s-like.", "No self-trapped electron was found. Held on a single Ge (one with 6 O neighbours), it costs 0.65 eV more than a free electron at the conduction-band bottom, and is on the verge of spreading out. So the trapping energy is given as 0. A large polaron, wider than the cell, isn't ruled out."]}, "run_times": {"this_property": ["Our DFT code, r²SCAN single point (32 atoms, 32 k-points): 18 s on 4 vCPUs (AMD EPYC).", "Our DFT code, r²SCAN DFPT Γ-point phonons, permittivity and Born charges with their ground state (32 atoms, 50 k-points, further k-points of its own for the field's response): 3.4 min on 16 vCPUs (AMD EPYC).", "pydefect, finite-size charge corrections, 4 runs: 3 to 5 s each on 4 vCPUs (AMD EPYC), summing to 14 s."]}}